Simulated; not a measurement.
{"formula": "Ta3Nb2Ru", "space_group": "Imma", "property": "optical response and colour of a metal", "method": {"name": "r²SCAN", "program": "dft", "known_error": "In our tests on 21 metals, its reflectance near 633 nm missed the measured one by 4 percentage points in the median, but by 19 to 28 in copper, TiN and AuAl₂, and in an earlier test by 38 in VN."}, "notes": ["The spectrum is that of independent particles, without local fields or spin–orbit coupling. The free electrons' damping isn't calculated, but taken as 0.1 eV. The transitions between bands are smeared by 0.1 eV, and their lifetimes, which would smooth peaks and dips, are left out.", "A reflectance is a flat surface's at normal incidence, and the colour is that of its mirror reflection in daylight. They and ε are means over polarisations. The film is free-standing and has that mean ε, and the sunlight is AM1.5G. The sphere is far smaller than the wavelength, and a value for a range is a mean over photon energy.", "The lowest plasmon is taken as the first energy at which ε₁ rises through zero with an ε₂ under 2, or under 5 if that zero is sharp. The strongest peak of energy loss can lie far higher. Over 8 eV ε₁ often grazes zero, so the plasmon can be many eV wide, and another zero could have counted. Its energy hasn't been tested against measurement."], "values": {"unscreened_plasma_energy_of_free_electrons_eV": 5.78, "least_unscreened_plasma_energy_over_polarisations_eV": 5.35, "polarisation_of_plasmon_and_onset": "along b", "lowest_plasmon_eV": 14.5, "interband_onset_eV": null, "reflectance_percent": {"450 nm": 56, "550 nm": 58, "633 nm": 59, "650 nm": 59}, "permittivity_at_633_nm": {"ε1": -2.3, "ε2": 25}, "interband_ε2": {"0.5 eV": 104, "0.75 eV": 46, "1 eV": 30, "1.25 eV": 28, "1.5 eV": 28, "2 eV": 24, "3 eV": 19, "5 eV": 16}, "plasmonic_quality_−ε1/ε2_at_633_nm": 0.09, "colour_CIELAB": {"L*": 81, "a*": -1, "b*": 2, "C*": 2}, "sunlight_absorbed_by_an_opaque_piece_percent": 34, "daylight_through_a_10_nm_film_percent": 18, "width_of_hyperbolic_range_eV": 0.0, "absorption_of_a_small_sphere_in_water_um2_per_um3": {"400 to 700 nm": 12, "700 to 1350 nm": 4.4}, "mean_interband_ε2_from_800_to_2500_nm": 41}, "structure": {"cell": {"a": 4.583, "b": 6.541, "c": 13.696}, "sites": [["Ta", "4a", 0, 0, 0], ["Ta", "8h", 0, 0.0072, 0.331], ["Nb", "4e", 0, 0.25, 0.5005], ["Nb", "4e", 0, 0.25, 0.8324], ["Ru", "4e", 0, 0.25, 0.1682]], "relaxed_in": "r²SCAN", "starting_structure": "a calculated one from the Open Quantum Materials Database"}, "ground_state": {"method": "r²SCAN", "program": "dft", "energy_above_hull_meV_per_atom": 14, "magnetic_order": "none"}, "notes_on_the_results": {"notes": ["The free electrons' plasma energy is 5.78 eV (5.4 along a, 6.4 along b and 5.5 along c). The plasmon is given for light polarised along b, where the crystal conducts best. That polarisation's ε₁ first rises through zero at 3.61 eV, but with an ε₂ of 15 that is too damped to count as a plasmon. The lowest zero that is sharp, or has little loss, is the plasmon at 14.50 eV.", "For light polarised along b, the ε₂ of the transitions between bands is already over 1 at 0.3 eV, the lowest energy that is looked at, so no onset is given. A clear window, in which it stays under 1 just above the plasmon, is looked for only where the plasmon lies under 5 eV.", "At 633 nm, depending on the polarisation, it reflects 58% along a, 58% along b and 60% along c, a contrast of 3 points by the unrounded values.", "The absorption of a small sphere of it in water has no strong, clear peak between 0.5 and 5 eV, but rises to 32 μm² per μm³ by 5 eV. The sphere's plasmon needs ε₁ near −3.5 and a small ε₂.", "From 3.61 eV to 4.84 eV, ε₁ is negative for one polarisation and positive for another. But to count as hyperbolic it has to be larger in size than ε₂ in both, and no such range is 0.05 eV wide. Within that stretch it comes nearest at 4.48 eV, where ε is 1.2 + 15i along a, −1.1 + 16i along b and 1.5 + 15i along c."]}, "run_times": {"this_property": ["r²SCAN single point with independent-particle optics (12 atoms, 320 k-points, 160-point k-mesh for the optics, 205 bands, k·p interpolation between the k-points): 4.1 min on 4 vCPUs (AMD EPYC)."]}}